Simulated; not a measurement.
{"series": "Ions by the loss of NMe2 from ReOₙ(NMe2), in the gas", "what_changes": "the number of O ligands, n", "about": "These values are gathered from the members' own records, and the series may have further members that aren't given here. A pair of members is compared in the methods that have both. The methods disagree on it if two put it in opposite orders, each by more than any stated margin, and it's otherwise too close to tell if one is within that margin. Signs are counted likewise. A percentage is null where the mean size is within the margin. Agreement between methods doesn't show that they're right.", "quantities": [{"quantity": "the threshold at 0 K of dissociative attachment, with the electron on what is lost, in eV", "methods_and_checks": ["A threshold is the least energy that an electron has to bring for the parts at rest, with no barrier or resonance calculated, and a negative one means that the step gives out energy. Single points in PySCF, in a triple-zeta basis with diffuse functions (quadruple zeta for CCSD(T)), on ωB97X-D3(BJ) structures, with a shared spin–orbit shift and, unless the value is vertical, zero-point energy. A member may never have been made. Each ion has the lowest form that any start reached. Other isomers weren't searched for, and may lie lower. Thresholds of attachment aren't checked against measurements."], "members": [{"member": "e⁻ + Re(NMe2) → Re + NMe2⁻", "ωB97M-V": 1.71, "PBE0-D3(BJ)": 1.9, "r²SCAN-D4": 2.0, "B2GP-PLYP-D3(BJ)": 1.87, "CCSD(T)": 1.61}, {"member": "e⁻ + ReO(NMe2) → ReO + NMe2⁻", "note": "The methods disagree on the spin of ReO: the doublet is lower in r²SCAN-D4, by up to 0.04 eV. The relaxed ReO is taken as the quartet in every method. The methods disagree on the spin of ReO: the sextet is lower in PBE0-D3(BJ) and r²SCAN-D4, by up to 0.15 eV. The relaxed ReO is taken as the quartet in every method. Its own record has more doubts.", "ωB97M-V": 3.4, "PBE0-D3(BJ)": 3.55, "r²SCAN-D4": 3.62, "B2GP-PLYP-D3(BJ)": 3.65, "CCSD(T)": 3.38}, {"member": "e⁻ + ReO2(NMe2) → ReO2 + NMe2⁻", "ωB97M-V": 3.98, "PBE0-D3(BJ)": 3.92, "r²SCAN-D4": 3.94, "B2GP-PLYP-D3(BJ)": 4.27, "CCSD(T)": 4.03}], "agreement": {"margin": 0.05, "all methods": {"on_each_member's_sign": {"agree": 3, "disagree": 0}, "on_each_pair's_order": {"agree": 3, "disagree": 0}}, "PBE0-D3(BJ) against ωB97M-V": {"on_each_member's_sign": {"agree": 3, "disagree": 0}, "on_each_pair's_order": {"agree": 3, "disagree": 0}, "mean_difference": 0.0933, "mean_absolute_difference_as_percent_of_the_mean_size": 4.4, "mean_absolute_difference_in_changes_between_members_as_percent_of_their_mean_size": 11.0}, "r²SCAN-D4 against ωB97M-V": {"on_each_member's_sign": {"agree": 3, "disagree": 0}, "on_each_pair's_order": {"agree": 3, "disagree": 0}, "mean_difference": 0.157, "mean_absolute_difference_as_percent_of_the_mean_size": 6.1, "mean_absolute_difference_in_changes_between_members_as_percent_of_their_mean_size": 14.5}, "B2GP-PLYP-D3(BJ) against ωB97M-V": {"on_each_member's_sign": {"agree": 3, "disagree": 0}, "on_each_pair's_order": {"agree": 3, "disagree": 0}, "mean_difference": 0.233, "mean_absolute_difference_as_percent_of_the_mean_size": 7.7, "mean_absolute_difference_in_changes_between_members_as_percent_of_their_mean_size": 5.7}, "CCSD(T) against ωB97M-V": {"on_each_member's_sign": {"agree": 3, "disagree": 0}, "on_each_pair's_order": {"agree": 3, "disagree": 0}, "mean_difference": -0.0233, "mean_absolute_difference_as_percent_of_the_mean_size": 1.9, "mean_absolute_difference_in_changes_between_members_as_percent_of_their_mean_size": 6.6}}}, {"quantity": "the threshold at 0 K of dissociative ionisation, in eV", "methods_and_checks": ["A threshold is the least energy that an electron has to bring for the parts at rest, with no barrier or resonance calculated, and a negative one means that the step gives out energy. Single points in PySCF, in a triple-zeta basis with diffuse functions (quadruple zeta for CCSD(T)), on ωB97X-D3(BJ) structures, with a shared spin–orbit shift and, unless the value is vertical, zero-point energy. A member may never have been made. Each ion has the lowest form that any start reached. Other isomers weren't searched for, and may lie lower. The check that follows covers only the members that are marked as within it. On 16 measured thresholds of dissociative ionisation (of halomethanes, three hydrides and three carbonyls), ωB97M-V is off by a mean of 0.25 eV (2.1%), which passes the limit of 3% that was set beforehand, as do its trends."], "members": [{"member": "e⁻ + Re(NMe2) → Re⁺ + NMe2 + 2 e⁻", "ωB97M-V": 10.14, "PBE0-D3(BJ)": 9.81, "r²SCAN-D4": 9.75, "B2GP-PLYP-D3(BJ)": 10.17, "CCSD(T)": 9.83}, {"member": "e⁻ + ReO(NMe2) → ReO⁺ + NMe2 + 2 e⁻", "note": "The methods disagree on the spin of ReO⁺: the triplet is lower in B2GP-PLYP-D3(BJ), by up to 0.37 eV. The relaxed ReO⁺ is taken as the quintet in every method. The methods disagree on the spin of ReO⁺: the singlet is lower in B2GP-PLYP-D3(BJ), by up to 0.14 eV. The relaxed ReO⁺ is taken as the quintet in every method.", "ωB97M-V": 12.5, "PBE0-D3(BJ)": 12.28, "r²SCAN-D4": 12.34, "B2GP-PLYP-D3(BJ)": 12.87, "CCSD(T)": 12.38}, {"member": "e⁻ + ReO2(NMe2) → ReO2⁺ + NMe2 + 2 e⁻", "note": "The singlet of ReO2⁺ lies too close to its triplet to be sure of its spin.", "ωB97M-V": 13.79, "PBE0-D3(BJ)": 13.62, "r²SCAN-D4": 13.52, "B2GP-PLYP-D3(BJ)": 13.69, "CCSD(T)": 13.72}], "agreement": {"margin": 0.05, "all methods": {"on_each_member's_sign": {"agree": 3, "disagree": 0}, "on_each_pair's_order": {"agree": 3, "disagree": 0}}, "PBE0-D3(BJ) against ωB97M-V": {"on_each_member's_sign": {"agree": 3, "disagree": 0}, "on_each_pair's_order": {"agree": 3, "disagree": 0}, "mean_difference": -0.24, "mean_absolute_difference_as_percent_of_the_mean_size": 2.0, "mean_absolute_difference_in_changes_between_members_as_percent_of_their_mean_size": 4.4}, "r²SCAN-D4 against ωB97M-V": {"on_each_member's_sign": {"agree": 3, "disagree": 0}, "on_each_pair's_order": {"agree": 3, "disagree": 0}, "mean_difference": -0.273, "mean_absolute_difference_as_percent_of_the_mean_size": 2.3, "mean_absolute_difference_in_changes_between_members_as_percent_of_their_mean_size": 6.3}, "B2GP-PLYP-D3(BJ) against ωB97M-V": {"on_each_member's_sign": {"agree": 3, "disagree": 0}, "on_each_pair's_order": {"agree": 3, "disagree": 0}, "mean_difference": 0.1, "mean_absolute_difference_as_percent_of_the_mean_size": 1.4, "mean_absolute_difference_in_changes_between_members_as_percent_of_their_mean_size": 12.9}, "CCSD(T) against ωB97M-V": {"on_each_member's_sign": {"agree": 3, "disagree": 0}, "on_each_pair's_order": {"agree": 3, "disagree": 0}, "mean_difference": -0.167, "mean_absolute_difference_as_percent_of_the_mean_size": 1.4, "mean_absolute_difference_in_changes_between_members_as_percent_of_their_mean_size": 6.6}}}, {"quantity": "the threshold at 0 K of dissociative attachment, with the electron on what remains, in eV", "methods_and_checks": ["A threshold is the least energy that an electron has to bring for the parts at rest, with no barrier or resonance calculated, and a negative one means that the step gives out energy. Single points in PySCF, in a triple-zeta basis with diffuse functions (quadruple zeta for CCSD(T)), on ωB97X-D3(BJ) structures, with a shared spin–orbit shift and, unless the value is vertical, zero-point energy. A member may never have been made. Each ion has the lowest form that any start reached. Other isomers weren't searched for, and may lie lower. Thresholds of attachment aren't checked against measurements."], "members": [{"member": "e⁻ + ReO(NMe2) → ReO⁻ + NMe2", "ωB97M-V": 2.27, "PBE0-D3(BJ)": 2.38, "r²SCAN-D4": 2.5, "B2GP-PLYP-D3(BJ)": 2.63, "CCSD(T)": 2.36}, {"member": "e⁻ + ReO2(NMe2) → ReO2⁻ + NMe2", "ωB97M-V": 1.84, "PBE0-D3(BJ)": 1.96, "r²SCAN-D4": 2.06, "B2GP-PLYP-D3(BJ)": 2.29, "CCSD(T)": 2.07}], "agreement": {"margin": 0.05, "all methods": {"on_each_member's_sign": {"agree": 2, "disagree": 0}, "on_each_pair's_order": {"agree": 1, "disagree": 0}}, "PBE0-D3(BJ) against ωB97M-V": {"on_each_member's_sign": {"agree": 2, "disagree": 0}, "on_each_pair's_order": {"agree": 1, "disagree": 0}, "mean_difference": 0.115, "mean_absolute_difference_as_percent_of_the_mean_size": 5.6, "mean_absolute_difference_in_changes_between_members_as_percent_of_their_mean_size": 2.3}, "r²SCAN-D4 against ωB97M-V": {"on_each_member's_sign": {"agree": 2, "disagree": 0}, "on_each_pair's_order": {"agree": 1, "disagree": 0}, "mean_difference": 0.225, "mean_absolute_difference_as_percent_of_the_mean_size": 10.9, "mean_absolute_difference_in_changes_between_members_as_percent_of_their_mean_size": 2.3}, "B2GP-PLYP-D3(BJ) against ωB97M-V": {"on_each_member's_sign": {"agree": 2, "disagree": 0}, "on_each_pair's_order": {"agree": 1, "disagree": 0}, "mean_difference": 0.405, "mean_absolute_difference_as_percent_of_the_mean_size": 19.7, "mean_absolute_difference_in_changes_between_members_as_percent_of_their_mean_size": 20.9}, "CCSD(T) against ωB97M-V": {"on_each_member's_sign": {"agree": 2, "disagree": 0}, "on_each_pair's_order": {"agree": 1, "disagree": 0}, "mean_difference": 0.16, "mean_absolute_difference_as_percent_of_the_mean_size": 7.8, "mean_absolute_difference_in_changes_between_members_as_percent_of_their_mean_size": 32.6}}}]}